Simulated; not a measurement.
{"formula": "SrIr2Sb2", "space_group": "P4/nmm", "property": "magnetic moments under pressure", "method": {"name": "r²SCAN, from cells of slightly less and more volume with the shape and atoms relaxed, at 0 K", "program": "dft", "known_error": "In our tests of r²SCAN on three strongly magnetic metals, the net moment's fall with pressure was within 12% of the measured one in two of them, but three times too small in YFe₂, and in 29 crystals whose d ln m/d ln V was 1 or more, another meta-GGA found no magnetic order in half, and typically differed by a factor of two in the rest."}, "notes": ["The values leave out spin–orbit coupling."], "caution": "The crystal's structure or ground state is in some doubt; see the notes after the results.", "values": {"log_moment_slope_with_log_volume": 7.81, "hydrostatic_bulk_modulus_GPa": 114}, "structure": {"origin_choice": 2, "cell": {"a": 4.57, "c": 10.599}, "sites": [["Sr", "2c", 0.25, 0.25, 0.2495], ["Ir", "2a", 0.75, 0.25, 0], ["Ir", "2c", 0.25, 0.25, 0.6224], ["Sb", "2b", 0.75, 0.25, 0.5], ["Sb", "2c", 0.25, 0.25, 0.8696]], "relaxed_in": "r²SCAN", "starting_structure": "a calculated one, made by putting other elements into a structure from the Materials Project or the Crystallography Open Database and relaxing it with the learned potential PET-OMat"}, "ground_state": {"method": "r²SCAN", "program": "dft", "energy_above_hull_meV_per_atom": 24, "magnetic_order": "ferromagnetic", "kind_of_order_is_decided_in_this_method": false}, "notes_on_the_results": {"notes": ["With 2% less and more volume (steps of 0.02 in ln V), and the shape and atoms relaxed, in the same magnetic order, the pressure changes by +2.35 and −2.21 GPa, which is a bulk modulus of 114 GPa. Each 1% of volume changes a by 0.45% and c by 0.11%.", "The integral of the spin density's size, which is 0.07 μB per atom, changes by −18.93% when squeezed and by +12.32% when stretched, so d ln m/d ln V is 7.81. The net moment changes by −0.056 and +0.038 μB per formula unit.", "The remaining notes are on the crystal's structure and ground state.", "The magnetic order is undecided, since the lowest states are too close to rank with confidence. DFT often gives a metal weak moments that the real one lacks, so this one's may not be real."]}, "run_times": {"this_property": ["r²SCAN relaxation in a fixed cell, 7 runs (10 atoms, 384 k-points, spin-polarised): from 16 s (3 steps) to 40 s (4 steps) on 16 vCPUs, summing to 2.8 min."]}}